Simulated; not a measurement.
{"formula": "Nd2NCl2F", "space_group": "Ibam", "property": "Bader charges", "method": {"name": "r²SCAN, with Bader's analysis of the density", "program": "our DFT code", "known_error": "In our tests on ten compounds of lanthanides with 4f in the core, our DFT code's charge on the lanthanide was 0.03 to 0.08 e higher than VASP's, and no other element's differed by more."}, "notes": ["A Bader charge is not an oxidation state: in a salt it's usually smaller, and in an alloy it also counts how the atoms share the space.", "Our own script averages the atoms' charges, and gives any maximum of the density on a bond between two like atoms of a non-metal or metalloid to those atoms.", "The remaining notes are on the crystal's structure and ground state.", "Nd is calculated as trivalent, with its 4f electrons held in the core, so their moment and levels are left out. Its PAW file is pslibrary's, regenerated with an added f projector that was set by agreement with VASP.", "The gap in r²SCAN is usually too narrow, but the 4f levels that are left out, above all Pr's and Tb's, can really lie inside a wide gap, and make the real one narrower still."], "values": {"mean_charges_e": {"Nd": 2.08, "N": -1.7, "Cl": -0.81, "F": -0.85}, "mean_basin_volumes_Å3": {"Nd": 18.0, "N": 14.2, "Cl": 26.7, "F": 12.4}}, "structure": {"cell": {"a": 5.822, "b": 13.546, "c": 5.885}, "sites": [["Nd", "8j", 0.2171, 0.0904, 0], ["N", "4a", 0, 0, 0.25], ["Cl", "8j", 0.2233, 0.3146, 0], ["F", "4b", 0.5, 0, 0.25]], "relaxed_in": "r²SCAN", "starting_structure": "a calculated one, made by putting other elements into a structure from the Materials Project or the Crystallography Open Database and relaxing it with the learned potential PET-OMat"}, "ground_state": {"method": "r²SCAN", "program": "our DFT code", "energy_above_hull_meV_per_atom": 0, "magnetic_order_without_4f_moments": "none"}, "run_times": {"this_property": ["Our DFT code, r²SCAN single point with Bader charges (12 atoms, 200 k-points): 19 s on 4 vCPUs (Intel Xeon)."]}}